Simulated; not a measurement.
{"formula": "Ta4CN3", "space_group": "Pm-3m", "property": "relaxed structure and formation energy", "method": {"name": "r²SCAN", "program": "our DFT code", "known_error": "On compounds other than oxides and halides in our tests, it missed measured formation enthalpies by 0.06 eV per atom and volumes by 1.6% on average. Its competing phases and elements may have used one too. Put on one zero, their energies agreed within 0.13 meV per atom in nine of ten, but about one magnetic run in fifty ended in another state."}, "notes": ["A learned potential took the relaxation's first steps, and DFT finished it. No distortion of lower symmetry was looked for, except any that an order of spins or orbitals brings, so the crystal may be unstable against one.", "The values with spin–orbit coupling rest on a further run, with no atom moved. All the others leave it out. In our tests on six compounds, our DFT code and VASP differed by 0.01 eV per atom on average in the coupling's effect on the formation energy.", "The hull is built from a list of measured and predicted phases of these elements, in the same method. Most of those were relaxed by a learned potential and then loosely by DFT, which in a few left the potential's cell as it was.", "In our tests the cohesive energies of 22 transition metals missed by 0.4 eV per atom on average, and a compound carries its elements' errors in proportion.", "The states at the Fermi level are averaged over about 0.1 eV.", "A label such as Ta1 counts that element's sites, in the structure's order.", "The formation energy is relative to bcc Ta, graphite and N₂ molecules.", "Our list of phases has no other structure of this formula, so none was compared."], "structure": {"cell": {"a": 4.412}, "sites": [["Ta", "1a", 0, 0, 0], ["Ta", "3c", 0, 0.5, 0.5], ["C", "1b", 0.5, 0.5, 0.5], ["N", "3d", 0.5, 0, 0]], "relaxed_in": "r²SCAN", "before_relaxation": {"source": "an ordered model of a disordered alloy, made by putting other elements into a structure from the Materials Project or the Crystallography Open Database and relaxing it with the learned potential PET-OMat", "space_group": "Pm-3m", "cell": {"a": 4.435}, "sites": [["Ta", "1a", 0, 0, 0], ["Ta", "3c", 0, 0.5, 0.5], ["C", "1b", 0.5, 0.5, 0.5], ["N", "3d", 0.5, 0, 0]]}}, "values": {"formation_energy_eV_per_atom": -0.907, "energy_above_hull_meV_per_atom": 284, "cohesive_energy_eV_per_atom": 7.63, "band_gap_eV": 0.0, "states_at_fermi_level_per_eV_per_atom": 0.39, "unenhanced_sommerfeld_coefficient_mJ_per_K2_per_mol_of_atoms": 0.92, "density_g_per_cm3": 15.04, "volume_Å3_per_atom": 10.74, "magnetic_order": "none", "formation_energy_with_spin_orbit_eV_per_atom": -0.896, "band_gap_with_spin_orbit_eV": 0.0, "states_at_fermi_level_with_spin_orbit_per_eV_per_atom": 0.39, "dimensions_of_bonding": 3, "is_polar": false, "nearest_neighbours_Å": {"Ta–C": 2.21, "Ta–N": 2.21}, "neighbours": {"Ta1": "6 N at 2.21 Å and 12 Ta at 3.12 Å [TaN₆ octahedron]", "Ta2": "2 C at 2.21 Å, 4 N at 2.21 Å and 12 Ta at 3.12 Å [TaC₂N₄ octahedron]", "C": "6 Ta at 2.21 Å", "N": "6 Ta at 2.21 Å"}, "lowest_mixture_of_other_formulas": [{"formula": "TaN", "space_group": "P-62m", "share_of_atoms": 0.75, "formation_energy_eV_per_atom": -1.359, "structure_is_from": "the Materials Project"}, {"formula": "TaC", "space_group": "Fm-3m", "share_of_atoms": 0.25, "formation_energy_eV_per_atom": -0.688, "structure_is_from": "the Materials Project"}], "energy_above_that_mixture_meV_per_atom": 284}, "notes_on_the_results": {"notes": ["No lower state came from starting with parallel spins."]}, "run_times": {"relaxation_and_ground_state": ["The learned potential PET-MAD, first guess at the structure, which DFT may not use (8 atoms): 10 s on 4 vCPUs (Intel Xeon).", "Our DFT code, r²SCAN single point, 5 runs (8 atoms): from 5 s (5×5×5 k-mesh, spin-polarised) to 7 s (500 k-points, spin-polarised, light settings) on 4 vCPUs (AMD EPYC), summing to 29 s.", "Our DFT code, r²SCAN relaxation (8 atoms, 500 k-points, 4 steps): 7 s on 4 vCPUs (AMD EPYC).", "Our DFT code, r²SCAN single point with band energies (8 atoms, 500 k-points, bands at 118 k-points): 9 s on 4 vCPUs (AMD EPYC).", "Our DFT code, r²SCAN single point with density of states (8 atoms, 256 k-points, 2,048-point k-mesh for the density of states): 7 s on 4 vCPUs (AMD EPYC).", "Our DFT code, r²SCAN+SOC single point with density of states (8 atoms, 256 k-points, 2,048-point k-mesh for the density of states): 9 s on 16 vCPUs (AMD EPYC).", "Together these used 6.5 vCPU-minutes."]}}